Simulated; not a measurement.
{"formula": "Co2Te3", "space_group": "R-3c", "property": "electric field gradients and quadrupole couplings", "method": {"name": "r²SCAN", "program": "dft", "known_error": "In our tests on 74 crystals, none a known magnet or with a U, 83 quadrupole couplings lay typically 10% from the measured ones, but small ones can be far off, and in four salts with nearly degenerate d orbitals Fe's Mössbauer splittings were mostly 1.6 to 3 times too large."}, "notes": ["The gradients are for atoms at rest. Vzz is the tensor's principal value of largest size. A coupling is the size of eQVzz/h, for the isotope's tabulated quadrupole moment Q (Stone, IAEA, INDC(NDS)-0833, 2021).", "Spin–orbit coupling is left out, which can move the gradients at and beside Te. In our tests it moved some heavy elements' by next to nothing, and Bi's in Bi₂Se₃ by over half.", "The gradients are those of the magnetic state, whose order, uneven filling of the orbitals or slight distortion can give a site a gradient or an asymmetry that the structure's symmetry forbids. Where it makes a site's atoms differ, the largest is given. An NQR line leaves out the hyperfine field of that order, which would split it.", "The remaining notes are on the crystal's structure and ground state.", "r²SCAN can give a metal moments that are too large, or that the real one lacks, and can choose the wrong order.", "r²SCAN puts the magnetic metals Cr, Fe and Co too low in energy beside many of their compounds, so this crystal's energy above the hull may be too high."], "caution": "Some of these results are doubtful; see the notes after them.", "structure": {"cell": {"a": 6.751, "c": 15.927}, "sites": [["Co", "12c", 0, 0, 0.162], ["Te", "18e", 0.3247, 0, 0.25]], "relaxed_in": "r²SCAN", "starting_structure": "a calculated one from the Alexandria database"}, "values": {"sites": {"Co": {"Vzz_1e21_V_per_m2": 2.26, "asymmetry": 0.0, "Vzz_axis": "along c (towards a neighbouring Co)", "isotope": "59Co", "quadrupole_coupling_size_MHz": 23.0, "highest_NQR_line_MHz": 4.93}, "Te": {"Vzz_1e21_V_per_m2": -17.5, "asymmetry": 0.8}}}, "ground_state": {"method": "r²SCAN", "program": "dft", "energy_above_hull_meV_per_atom": 73, "magnetic_order": "ferromagnetic", "kind_of_order_is_decided_in_this_method": false}, "notes_on_the_results": {"notes": ["By Löwdin's projections, Co's d orbitals hold 7.94 electrons, and dxy + dx²−y² − (dxz + dyz)/2 − dz² is +0.05, with z along the axis of Vzz. These counts move charge from anions to cations, so they compare only between sites with like neighbours, and to about 0.03 electron. A positive imbalance makes Vzz more positive, but uneven p orbitals, which aren't counted, often outweigh it.", "At Te, a coarser mesh of k-points may change the gradient by up to a quarter, or by 0.04 × 10²¹ V/m² where it is small.", "The remaining notes are on the crystal's structure and ground state.", "The magnetic order is undecided, since the lowest states are too close to rank with confidence."]}, "run_times": {"this_property": ["r²SCAN single point with electric field gradients, 2 runs (10 atoms, spin-polarised): 50 s (1,024 k-points) and 2.0 min (13×13×13 k-mesh) on 16 vCPUs (AMD EPYC).", "r²SCAN single point (10 atoms, 448 k-points, spin-polarised): 32 s on 16 vCPUs (AMD EPYC).", "Together these used 53 vCPU-minutes."]}}